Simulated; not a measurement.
{"material": "amorphous Si₀.₆Al₀.₄O₁.₅₄N₀.₁₇ on GaN", "family": "amorphous insulators on GaN and silicon carbide", "design": {"channel": "GaN", "host": "Si", "guest": "Al", "share": 0.4, "nitrogen": 0.1}, "what": "one periodic stack of amorphous Si₀.₆Al₀.₄O₁.₅₄N₀.₁₇ and GaN(0001), with two interfaces", "formula": "Al19Ga120H18N129O80Si28", "method": "Quenched from the melt with the learned potential PET-MAD, and partly relaxed in r²SCAN with the channel's inner planes held. The barriers use this stack's line-up, HSE06 edges for the channel, and dielectric-dependent PBE0 edges for the vibrating glass. The channel is two mirrored halves, whose backs are capped with hydrogen and face each other across a gap.", "check_against_measurements": {"summary": "Barriers for holes were compared with 18 photoemission values from three groups, mostly of simple oxides on GaN. A change of insulator within one group's values was 0.63 eV off, against 1.03 eV for predicting no change, but among the metal oxides alone it was hardly better than predicting no change. Barriers for electrons failed the same check (1.6 eV off, no better than no change), and oxynitrides, the interface's own dipole and the other properties are unchecked.", "properties": {"barrier for holes": {"bar": "missed, with an error in a change of 0.63 eV, where 0.5 was allowed and predicting no change gives 1.03", "least_change_taken_as_resolved": "0.65 eV"}}, "failed": {"barrier for electrons": "an error in a change of 1.63 eV, against a bar of 0.50 and 1.60 for predicting no change"}}, "known_limit": "Against 12 measured cases on GaN and SiC, ten of this method's conduction edges were within about 0.8 eV, as often high as low. MgO's was about 3 eV too low, and that of an oxide of Al and Ti 1.5 eV too high. So a change in the barrier for electrons between insulators was no better than predicting none.", "caveats": ["By our own rule, a cell is partly crystallised if its cations' strongest Bragg peak is over half a perfect crystal's. Glassy ones have 0.15 to 0.4 of it, and some lie between.", "The hybrid's gaps of these glasses can miss those of real films by about 2 eV either way. Silica's is 9.9 eV against a measured 8.9 (Afanas'ev and Stesmans, 2000), and MgO's barriers on GaN are 2.3 eV for holes and 0.1 for electrons, against a measured 1.2 and 2.8 (Supardan and colleagues, 2019)."], "against_photoemission": "This very pair wasn't compared. In the check's SiO₂ on GaN, the barrier for holes is within 0.1 eV of the median of 2 series of measurements (whose values span 1.2 eV). Nitrogen moves the valence edge, and this design may miss by another amount.", "quench_ps": 13.8, "partly_crystallised": false, "strongest_bragg_peak_of_the_cations": 0.261, "barriers_ev": {"electrons": 3.86, "holes": 0.842}, "r2scan_gap_at_one_k_point_ev": 0.266, "largest_force_left_ev_angstrom": 0.081, "structure_from_learned_potential": {"lattice_angstrom": [[9.567, 5.524, 0.0], [-9.567, 5.524, 0.0], [0.0, 0.0, 47.771]], "sites_fractional": [["Ga", 0.9988, 0.4947, 0.5868], ["Ga", 0.1808, 0.8391, 0.5866], ["Ga", 0.9902, 0.9828, 0.5868], ["Ga", 0.1645, 0.3302, 0.5865], ["Ga", 0.3428, 0.6697, 0.5817], ["Ga", 0.3302, 0.1649, 0.5862], ["Ga", 0.5076, 0.5086, 0.5853], ["Ga", 0.6885, 0.8403, 0.588], ["Ga", 0.5095, 0.0122, 0.59], ["Ga", 0.6729, 0.3479, 0.5886], ["Ga", 0.8438, 0.6875, 0.5843], ["Ga", 0.8386, 0.1672, 0.59], ["N", 0.1709, 0.6651, 0.5766], ["N", 0.3431, 0.0027, 0.5734], ["N", 0.1608, 0.1614, 0.5745], ["N", 0.3347, 0.4989, 0.5739], ["N", 0.509, 0.8408, 0.5763], ["N", 0.5009, 0.3349, 0.5752], ["N", 0.6658, 0.6677, 0.5703], ["N", 0.8376, 0.0107, 0.5724], ["N", 0.6758, 0.1791, 0.5767], ["N", 0.8403, 0.5114, 0.5747], ["N", 0.0246, 0.8383, 0.5707], ["N", 0.9995, 0.3329, 0.5731], ["Ga", 0.1655, 0.6667, 0.5326], ["Ga", 0.3345, 0.9999, 0.5328], ["Ga", 0.1649, 0.165, 0.5333], ["Ga", 0.3335, 0.4984, 0.5322], ["Ga", 0.504, 0.8369, 0.5334], ["Ga", 0.5006, 0.3334, 0.5332], ["Ga", 0.6665, 0.6675, 0.5313], ["Ga", 0.8338, 0.0017, 0.5327], ["Ga", 0.6689, 0.1685, 0.5343], ["Ga", 0.8337, 0.5015, 0.5331], ["Ga", 0.0029, 0.8346, 0.5315], ["Ga", 0.9987, 0.3316, 0.5328], ["N", 0.0, 0.5, 0.5196], ["N", 0.1667, 0.8333, 0.5196], ["N", 0.0, 0.0, 0.5196], ["N", 0.1667, 0.3333, 0.5196], ["N", 0.3333, 0.6667, 0.5196], ["N", 0.3333, 0.1667, 0.5196], ["N", 0.5, 0.5, 0.5196], ["N", 0.6667, 0.8333, 0.5196], ["N", 0.5, 0.0, 0.5196], ["N", 0.6667, 0.3333, 0.5196], ["N", 0.8333, 0.6667, 0.5196], ["N", 0.8333, 0.1667, 0.5196], ["Ga", 0.0, 0.5, 0.4786], ["Ga", 0.1667, 0.8333, 0.4786], ["Ga", 0.0, 0.0, 0.4786], ["Ga", 0.1667, 0.3333, 0.4786], ["Ga", 0.3333, 0.6667, 0.4786], ["Ga", 0.3333, 0.1667, 0.4786], ["Ga", 0.5, 0.5, 0.4786], ["Ga", 0.6667, 0.8333, 0.4786], ["Ga", 0.5, 0.0, 0.4786], ["Ga", 0.6667, 0.3333, 0.4786], ["Ga", 0.8333, 0.6667, 0.4786], ["Ga", 0.8333, 0.1667, 0.4786], ["N", 0.1667, 0.6667, 0.4652], ["N", 0.3333, 1.0, 0.4652], ["N", 0.1667, 0.1667, 0.4652], ["N", 0.3333, 0.5, 0.4652], ["N", 0.5, 0.8333, 0.4652], ["N", 0.5, 0.3333, 0.4652], ["N", 0.6667, 0.6667, 0.4652], ["N", 0.8333, 1.0, 0.4652], ["N", 0.6667, 0.1667, 0.4652], ["N", 0.8333, 0.5, 0.4652], ["N", 0.0, 0.8333, 0.4652], ["N", 1.0, 0.3333, 0.4652], ["Ga", 0.1667, 0.6667, 0.4242], ["Ga", 0.3333, 1.0, 0.4242], ["Ga", 0.1667, 0.1667, 0.4242], ["Ga", 0.3333, 0.5, 0.4242], ["Ga", 0.5, 0.8333, 0.4242], ["Ga", 0.5, 0.3333, 0.4242], ["Ga", 0.6667, 0.6667, 0.4242], ["Ga", 0.8333, 1.0, 0.4242], ["Ga", 0.6667, 0.1667, 0.4242], ["Ga", 0.8333, 0.5, 0.4242], ["Ga", 0.0, 0.8333, 0.4242], ["Ga", 1.0, 0.3333, 0.4242], ["N", 0.0, 0.5, 0.4108], ["N", 0.1667, 0.8333, 0.4108], ["N", 0.0, 0.0, 0.4108], ["N", 0.1667, 0.3333, 0.4108], ["N", 0.3333, 0.6667, 0.4108], ["N", 0.3333, 0.1667, 0.4108], ["N", 0.5, 0.5, 0.4108], ["N", 0.6667, 0.8333, 0.4108], ["N", 0.5, 0.0, 0.4108], ["N", 0.6667, 0.3333, 0.4108], ["N", 0.8333, 0.6667, 0.4108], ["N", 0.8333, 0.1667, 0.4108], ["Ga", 0.0, 0.5, 0.3699], ["Ga", 0.1667, 0.8333, 0.3699], ["Ga", 0.0, 0.0, 0.3699], ["Ga", 0.1667, 0.3333, 0.3699], ["Ga", 0.3333, 0.6667, 0.3699], ["Ga", 0.3333, 0.1667, 0.3699], ["Ga", 0.5, 0.5, 0.3699], ["Ga", 0.6667, 0.8333, 0.3699], ["Ga", 0.5, 0.0, 0.3699], ["Ga", 0.6667, 0.3333, 0.3699], ["Ga", 0.8333, 0.6667, 0.3699], ["Ga", 0.8333, 0.1667, 0.3699], ["N", 0.1667, 0.6667, 0.3565], ["N", 0.3333, 1.0, 0.3565], ["N", 0.1667, 0.1667, 0.3565], ["N", 0.3333, 0.5, 0.3565], ["N", 0.5, 0.8333, 0.3565], ["N", 0.5, 0.3333, 0.3565], ["N", 0.6667, 0.6667, 0.3565], ["N", 0.8333, 1.0, 0.3565], ["N", 0.6667, 0.1667, 0.3565], ["N", 0.8333, 0.5, 0.3565], ["N", 0.0, 0.8333, 0.3565], ["N", 1.0, 0.3333, 0.3565], ["H", 0.3333, 1.0, 0.3351], ["H", 0.1667, 0.1667, 0.3351], ["H", 0.3333, 0.5, 0.3351], ["H", 0.5, 0.8333, 0.3351], ["H", 0.6667, 0.6667, 0.3351], ["H", 0.6667, 0.1667, 0.3351], ["H", 0.8333, 0.5, 0.3351], ["H", 0.0, 0.8333, 0.3351], ["H", 1.0, 0.3333, 0.3351], ["Ga", 0.9931, 0.5025, 0.9989], ["Ga", 0.1629, 0.8411, 0.9982], ["Ga", 0.9954, 0.0021, 0.0024], ["Ga", 0.1682, 0.339, 0.998], ["Ga", 0.3309, 0.6695, 0.9984], ["Ga", 0.3347, 0.1733, 0.9991], ["Ga", 0.497, 0.502, 0.0033], ["Ga", 0.6756, 0.8398, 0.0024], ["Ga", 0.5077, 0.0014, 0.9988], ["Ga", 0.6671, 0.3326, 0.0032], ["Ga", 0.8188, 0.6617, 0.9965], ["Ga", 0.8399, 0.1724, 0.0026], ["N", 0.1647, 0.6731, 0.0109], ["N", 0.3383, 0.0047, 0.0111], ["N", 0.1685, 0.172, 0.0134], ["N", 0.3287, 0.5041, 0.0131], ["N", 0.5002, 0.8326, 0.0123], ["N", 0.4986, 0.3323, 0.0147], ["N", 0.662, 0.6676, 0.0152], ["N", 0.8366, 0.008, 0.0164], ["N", 0.6691, 0.1663, 0.0139], ["N", 0.8298, 0.5041, 0.0137], ["N", 0.9908, 0.8302, 0.012], ["N", 0.0055, 0.3428, 0.0135], ["Ga", 0.1663, 0.6675, 0.0532], ["Ga", 0.3342, 0.0009, 0.0533], ["Ga", 0.1676, 0.1683, 0.0543], ["Ga", 0.3318, 0.5004, 0.0542], ["Ga", 0.4998, 0.8327, 0.054], ["Ga", 0.4993, 0.3324, 0.0551], ["Ga", 0.6672, 0.6667, 0.0551], ["Ga", 0.834, 0.001, 0.056], ["Ga", 0.6668, 0.166, 0.0549], ["Ga", 0.8337, 0.5018, 0.0543], ["Ga", 0.9979, 0.8316, 0.0536], ["Ga", 0.0018, 0.3354, 0.0542], ["N", 0.0, 0.5, 0.0678], ["N", 0.1667, 0.8333, 0.0678], ["N", 0.0, 0.0, 0.0678], ["N", 0.1667, 0.3333, 0.0678], ["N", 0.3333, 0.6667, 0.0678], ["N", 0.3333, 0.1667, 0.0678], ["N", 0.5, 0.5, 0.0678], ["N", 0.6667, 0.8333, 0.0678], ["N", 0.5, 0.0, 0.0678], ["N", 0.6667, 0.3333, 0.0678], ["N", 0.8333, 0.6667, 0.0678], ["N", 0.8333, 0.1667, 0.0678], ["Ga", 0.0, 0.5, 0.1087], ["Ga", 0.1667, 0.8333, 0.1087], ["Ga", 0.0, 0.0, 0.1087], ["Ga", 0.1667, 0.3333, 0.1087], ["Ga", 0.3333, 0.6667, 0.1087], ["Ga", 0.3333, 0.1667, 0.1087], ["Ga", 0.5, 0.5, 0.1087], ["Ga", 0.6667, 0.8333, 0.1087], ["Ga", 0.5, 0.0, 0.1087], ["Ga", 0.6667, 0.3333, 0.1087], ["Ga", 0.8333, 0.6667, 0.1087], ["Ga", 0.8333, 0.1667, 0.1087], ["N", 0.1667, 0.6667, 0.1221], ["N", 0.3333, 1.0, 0.1221], ["N", 0.1667, 0.1667, 0.1221], ["N", 0.3333, 0.5, 0.1221], ["N", 0.5, 0.8333, 0.1221], ["N", 0.5, 0.3333, 0.1221], ["N", 0.6667, 0.6667, 0.1221], ["N", 0.8333, 1.0, 0.1221], ["N", 0.6667, 0.1667, 0.1221], ["N", 0.8333, 0.5, 0.1221], ["N", 0.0, 0.8333, 0.1221], ["N", 1.0, 0.3333, 0.1221], ["Ga", 0.1667, 0.6667, 0.1631], ["Ga", 0.3333, 1.0, 0.1631], ["Ga", 0.1667, 0.1667, 0.1631], ["Ga", 0.3333, 0.5, 0.1631], ["Ga", 0.5, 0.8333, 0.1631], ["Ga", 0.5, 0.3333, 0.1631], ["Ga", 0.6667, 0.6667, 0.1631], ["Ga", 0.8333, 1.0, 0.1631], ["Ga", 0.6667, 0.1667, 0.1631], ["Ga", 0.8333, 0.5, 0.1631], ["Ga", 0.0, 0.8333, 0.1631], ["Ga", 1.0, 0.3333, 0.1631], ["N", 0.0, 0.5, 0.1765], ["N", 0.1667, 0.8333, 0.1765], ["N", 0.0, 0.0, 0.1765], ["N", 0.1667, 0.3333, 0.1765], ["N", 0.3333, 0.6667, 0.1765], ["N", 0.3333, 0.1667, 0.1765], ["N", 0.5, 0.5, 0.1765], ["N", 0.6667, 0.8333, 0.1765], ["N", 0.5, 0.0, 0.1765], ["N", 0.6667, 0.3333, 0.1765], ["N", 0.8333, 0.6667, 0.1765], ["N", 0.8333, 0.1667, 0.1765], ["Ga", 0.0, 0.5, 0.2175], ["Ga", 0.1667, 0.8333, 0.2175], ["Ga", 0.0, 0.0, 0.2175], ["Ga", 0.1667, 0.3333, 0.2175], ["Ga", 0.3333, 0.6667, 0.2175], ["Ga", 0.3333, 0.1667, 0.2175], ["Ga", 0.5, 0.5, 0.2175], ["Ga", 0.6667, 0.8333, 0.2175], ["Ga", 0.5, 0.0, 0.2175], ["Ga", 0.6667, 0.3333, 0.2175], ["Ga", 0.8333, 0.6667, 0.2175], ["Ga", 0.8333, 0.1667, 0.2175], ["N", 0.1667, 0.6667, 0.2309], ["N", 0.3333, 1.0, 0.2309], ["N", 0.1667, 0.1667, 0.2309], ["N", 0.3333, 0.5, 0.2309], ["N", 0.5, 0.8333, 0.2309], ["N", 0.5, 0.3333, 0.2309], ["N", 0.6667, 0.6667, 0.2309], ["N", 0.8333, 1.0, 0.2309], ["N", 0.6667, 0.1667, 0.2309], ["N", 0.8333, 0.5, 0.2309], ["N", 0.0, 0.8333, 0.2309], ["N", 1.0, 0.3333, 0.2309], ["H", 0.3333, 1.0, 0.2522], ["H", 0.1667, 0.1667, 0.2522], ["H", 0.3333, 0.5, 0.2522], ["H", 0.5, 0.8333, 0.2522], ["H", 0.6667, 0.6667, 0.2522], ["H", 0.6667, 0.1667, 0.2522], ["H", 0.8333, 0.5, 0.2522], ["H", 0.0, 0.8333, 0.2522], ["H", 1.0, 0.3333, 0.2522], ["N", 0.6471, 0.0662, 0.8807], ["O", 0.243, 0.8626, 0.6312], ["O", 0.087, 0.5042, 0.9173], ["O", 0.869, 0.181, 0.9643], ["Si", 0.1357, 0.9311, 0.8156], ["Al", 0.344, 0.3531, 0.9402], ["Al", 0.3378, 0.1576, 0.8521], ["Si", 0.6204, 0.5053, 0.6445], ["O", 0.8728, 0.5588, 0.9138], ["O", 0.7124, 0.4011, 0.7308], ["O", 0.2056, 0.5532, 0.7132], ["Si", 0.4878, 0.0196, 0.8949], ["Si", 0.355, 0.0385, 0.6394], ["O", 0.6593, 0.8796, 0.6292], ["O", 0.301, 0.1731, 0.9576], ["O", 0.2006, 0.8059, 0.6872], ["Si", 0.5865, 0.5773, 0.7924], ["Al", 0.8118, 0.0852, 0.8007], ["O", 0.0342, 0.0557, 0.9634], ["O", 0.9542, 0.4928, 0.962], ["O", 0.155, 0.8932, 0.9615], ["O", 0.6447, 0.96, 0.7824], ["O", 0.2244, 0.866, 0.8278], ["N", 0.846, 0.8147, 0.9157], ["O", 0.3999, 0.3072, 0.872], ["Si", 0.0059, 0.5313, 0.7926], ["O", 0.5011, 0.061, 0.6271], ["O", 0.5194, 0.1327, 0.9193], ["O", 0.7167, 0.6108, 0.8144], ["O", 0.502, 0.8995, 0.8328], ["Al", 0.6558, 0.1799, 0.9427], ["O", 0.6136, 0.3236, 0.7824], ["N", 0.4222, 0.1502, 0.8197], ["O", 0.5156, 0.6658, 0.8034], ["O", 0.9788, 0.1774, 0.8271], ["O", 0.8085, 0.4528, 0.6799], ["O", 0.3223, 0.4676, 0.6766], ["O", 0.299, 0.1277, 0.6232], ["O", 0.8191, 0.6615, 0.7121], ["Si", 0.738, 0.7635, 0.9441], ["O", 0.0075, 0.6691, 0.6461], ["O", 0.0215, 0.3501, 0.7432], ["Al", 0.7524, 0.7858, 0.6387], ["N", 0.648, 0.6223, 0.7602], ["N", 0.8572, 0.8269, 0.6089], ["O", 0.8598, 0.117, 0.7186], ["O", 0.877, 0.6726, 0.8599], ["Si", 0.8306, 0.5164, 0.7108], ["O", 0.9397, 0.9897, 0.873], ["O", 0.3537, 0.1878, 0.7665], ["N", 0.741, 0.6254, 0.9597], ["O", 0.3867, 0.033, 0.8698], ["O", 0.0487, 0.3717, 0.6716], ["Si", 0.4376, 0.4385, 0.6916], ["O", 0.123, 0.0231, 0.9153], ["O", 0.8089, 0.3019, 0.9211], ["O", 0.5801, 0.9409, 0.7281], ["Al", 0.2255, 0.5165, 0.9357], ["O", 0.6871, 0.0119, 0.6785], ["O", 0.1605, 0.0682, 0.8362], ["O", 0.3779, 0.3104, 0.7119], ["O", 0.9709, 0.6386, 0.8092], ["O", 0.3338, 0.6756, 0.958], ["Si", 0.0853, 0.5136, 0.7374], ["O", 0.0367, 0.4414, 0.8153], ["Si", 0.7228, 0.3336, 0.7603], ["O", 0.5109, 0.3978, 0.6661], ["Si", 0.8709, 0.6817, 0.8268], ["Al", 0.7558, 0.2577, 0.8834], ["Al", 0.5798, 0.8351, 0.8095], ["O", 0.1473, 0.3494, 0.6237], ["Al", 0.4795, 0.8303, 0.9405], ["O", 0.5621, 0.9974, 0.9608], ["N", 0.1631, 0.336, 0.9552], ["O", 0.4243, 0.9669, 0.767], ["Al", 0.9699, 0.0211, 0.8386], ["Si", 0.9589, 0.9808, 0.9053], ["O", 0.5524, 0.5648, 0.6223], ["Si", 0.2111, 0.9551, 0.6944], ["Si", 0.9356, 0.4717, 0.9284], ["O", 0.7617, 0.8766, 0.968], ["N", 0.8645, 0.1588, 0.6313], ["O", 0.6242, 0.5583, 0.8908], ["Si", 0.7192, 0.974, 0.7105], ["O", 0.4986, 0.3592, 0.9224], ["O", 0.7836, 0.215, 0.8143], ["O", 0.4665, 0.4468, 0.9666], ["Si", 0.7678, 0.0115, 0.6505], ["Al", 0.403, 0.9823, 0.8331], ["O", 0.5813, 0.7417, 0.9314], ["O", 0.3565, 0.4992, 0.9164], ["Si", 0.9767, 0.1854, 0.7432], ["Al", 0.2703, 0.1944, 0.7351], ["Si", 0.677, 0.6742, 0.728], ["O", 0.7398, 0.6506, 0.659], ["O", 0.9839, 0.5587, 0.7218], ["Al", 0.6168, 0.446, 0.951], ["O", 0.8719, 0.4334, 0.7736], ["Al", 0.6361, 0.9251, 0.86], ["Al", 0.293, 0.0022, 0.7624], ["O", 0.9069, 0.326, 0.8636], ["O", 0.2253, 0.6287, 0.6579], ["Si", 0.929, 0.2972, 0.8319], ["O", 0.6586, 0.3442, 0.8787], ["O", 0.9532, 0.4274, 0.6253], ["N", 0.7503, 0.8406, 0.7148], ["O", 0.4613, 0.4134, 0.7995], ["Si", 0.4602, 0.2679, 0.7943], ["O", 0.9179, 0.1113, 0.7725], ["O", 0.1098, 0.1733, 0.7349], ["O", 0.4187, 0.8658, 0.91], ["Si", 0.1597, 0.0267, 0.9481], ["Al", 0.8801, 0.8372, 0.692], ["Si", 0.0062, 0.3186, 0.6393], ["O", 0.8521, 0.9283, 0.6619], ["Al", 0.8218, 0.6579, 0.8941], ["Si", 0.1659, 0.7367, 0.6563], ["O", 0.3347, 0.0566, 0.6724], ["Si", 0.0006, 0.1821, 0.9493], ["O", 0.9517, 0.1158, 0.9186], ["O", 0.6882, 0.1765, 0.7536], ["O", 0.0585, 0.931, 0.6897], ["Si", 0.5455, 0.382, 0.8888], ["Si", 0.5794, 0.012, 0.7574], ["O", 0.1461, 0.9394, 0.7823], ["O", 0.7514, 0.9401, 0.8283], ["Al", 0.8705, 0.499, 0.6469], ["O", 0.1279, 0.5958, 0.7678], ["O", 0.549, 0.5807, 0.7064], ["O", 0.9606, 0.859, 0.8211], ["O", 0.2593, 0.0206, 0.726], ["O", 0.7075, 0.4397, 0.6271], ["O", 0.5645, 0.7583, 0.8729], ["Al", 0.5181, 0.6391, 0.8989], ["O", 0.6452, 0.3099, 0.9642], ["Si", 0.2023, 0.5061, 0.681]]}, "structure_after_r2scan": {"lattice_angstrom": [[9.567, 5.524, 0.0], [-9.567, 5.524, 0.0], [0.0, 0.0, 47.771]], "sites_fractional": [["Ga", 0.993, 0.489, 0.5881], ["Ga", 0.1764, 0.8349, 0.5874], ["Ga", 0.99, 0.9808, 0.5872], ["Ga", 0.1604, 0.3279, 0.5874], ["Ga", 0.339, 0.6652, 0.5826], ["Ga", 0.3289, 0.1622, 0.5864], ["Ga", 0.4988, 0.4977, 0.5843], ["Ga", 0.6865, 0.8361, 0.5899], ["Ga", 0.5047, 0.006, 0.5899], ["Ga", 0.6662, 0.3405, 0.5889], ["Ga", 0.8441, 0.6853, 0.5856], ["Ga", 0.8344, 0.1618, 0.591], ["N", 0.1663, 0.6603, 0.5769], ["N", 0.3389, 0.9979, 0.5735], ["N", 0.1593, 0.1598, 0.575], ["N", 0.3285, 0.4948, 0.5732], ["N", 0.5065, 0.8362, 0.5765], ["N", 0.4978, 0.3281, 0.5735], ["N", 0.6626, 0.6633, 0.5721], ["N", 0.834, 0.0052, 0.5731], ["N", 0.6718, 0.1733, 0.5768], ["N", 0.8356, 0.5071, 0.5754], ["N", 0.0215, 0.8349, 0.5705], ["N", 0.9941, 0.3283, 0.5735], ["Ga", 0.1648, 0.6661, 0.5332], ["Ga", 0.3339, 0.9993, 0.5331], ["Ga", 0.1648, 0.1649, 0.5337], ["Ga", 0.3323, 0.498, 0.5322], ["Ga", 0.5035, 0.8362, 0.5339], ["Ga", 0.5002, 0.332, 0.5329], ["Ga", 0.6664, 0.6675, 0.5324], ["Ga", 0.8332, 0.0013, 0.5332], ["Ga", 0.6685, 0.1679, 0.5346], ["Ga", 0.8333, 0.5012, 0.5337], ["Ga", 0.0027, 0.8342, 0.5315], ["Ga", 0.9981, 0.3313, 0.5333], ["N", 0.0, 0.5, 0.5196], ["N", 0.1667, 0.8333, 0.5196], ["N", 0.0, 0.0, 0.5196], ["N", 0.1667, 0.3333, 0.5196], ["N", 0.3333, 0.6667, 0.5196], ["N", 0.3333, 0.1667, 0.5196], ["N", 0.5, 0.5, 0.5196], ["N", 0.6667, 0.8333, 0.5196], ["N", 0.5, 0.0, 0.5196], ["N", 0.6667, 0.3333, 0.5196], ["N", 0.8333, 0.6667, 0.5196], ["N", 0.8333, 0.1667, 0.5196], ["Ga", 0.0, 0.5, 0.4786], ["Ga", 0.1667, 0.8333, 0.4786], ["Ga", 0.0, 0.0, 0.4786], ["Ga", 0.1667, 0.3333, 0.4786], ["Ga", 0.3333, 0.6667, 0.4786], ["Ga", 0.3333, 0.1667, 0.4786], ["Ga", 0.5, 0.5, 0.4786], ["Ga", 0.6667, 0.8333, 0.4786], ["Ga", 0.5, 0.0, 0.4786], ["Ga", 0.6667, 0.3333, 0.4786], ["Ga", 0.8333, 0.6667, 0.4786], ["Ga", 0.8333, 0.1667, 0.4786], ["N", 0.1667, 0.6667, 0.4652], ["N", 0.3333, 1.0, 0.4652], ["N", 0.1667, 0.1667, 0.4652], ["N", 0.3333, 0.5, 0.4652], ["N", 0.5, 0.8333, 0.4652], ["N", 0.5, 0.3333, 0.4652], ["N", 0.6667, 0.6667, 0.4652], ["N", 0.8333, 1.0, 0.4652], ["N", 0.6667, 0.1667, 0.4652], ["N", 0.8333, 0.5, 0.4652], ["N", 0.0, 0.8333, 0.4652], ["N", 1.0, 0.3333, 0.4652], ["Ga", 0.1667, 0.6667, 0.4242], ["Ga", 0.3333, 1.0, 0.4242], ["Ga", 0.1667, 0.1667, 0.4242], ["Ga", 0.3333, 0.5, 0.4242], ["Ga", 0.5, 0.8333, 0.4242], ["Ga", 0.5, 0.3333, 0.4242], ["Ga", 0.6667, 0.6667, 0.4242], ["Ga", 0.8333, 1.0, 0.4242], ["Ga", 0.6667, 0.1667, 0.4242], ["Ga", 0.8333, 0.5, 0.4242], ["Ga", 0.0, 0.8333, 0.4242], ["Ga", 1.0, 0.3333, 0.4242], ["N", 0.0, 0.5, 0.4108], ["N", 0.1667, 0.8333, 0.4108], ["N", 0.0, 0.0, 0.4108], ["N", 0.1667, 0.3333, 0.4108], ["N", 0.3333, 0.6667, 0.4108], ["N", 0.3333, 0.1667, 0.4108], ["N", 0.5, 0.5, 0.4108], ["N", 0.6667, 0.8333, 0.4108], ["N", 0.5, 0.0, 0.4108], ["N", 0.6667, 0.3333, 0.4108], ["N", 0.8333, 0.6667, 0.4108], ["N", 0.8333, 0.1667, 0.4108], ["Ga", 0.0, 0.5, 0.3699], ["Ga", 0.1667, 0.8333, 0.3699], ["Ga", 0.0, 0.0, 0.3699], ["Ga", 0.1667, 0.3333, 0.3699], ["Ga", 0.3333, 0.6667, 0.3699], ["Ga", 0.3333, 0.1667, 0.3699], ["Ga", 0.5, 0.5, 0.3699], ["Ga", 0.6667, 0.8333, 0.3699], ["Ga", 0.5, 0.0, 0.3699], ["Ga", 0.6667, 0.3333, 0.3699], ["Ga", 0.8333, 0.6667, 0.3699], ["Ga", 0.8333, 0.1667, 0.3699], ["N", 0.1667, 0.6667, 0.3565], ["N", 0.3333, 1.0, 0.3565], ["N", 0.1667, 0.1667, 0.3565], ["N", 0.3333, 0.5, 0.3565], ["N", 0.5, 0.8333, 0.3565], ["N", 0.5, 0.3333, 0.3565], ["N", 0.6667, 0.6667, 0.3565], ["N", 0.8333, 1.0, 0.3565], ["N", 0.6667, 0.1667, 0.3565], ["N", 0.8333, 0.5, 0.3565], ["N", 0.0, 0.8333, 0.3565], ["N", 1.0, 0.3333, 0.3565], ["H", 0.3333, 1.0, 0.3351], ["H", 0.1667, 0.1667, 0.3351], ["H", 0.3333, 0.5, 0.3351], ["H", 0.5, 0.8333, 0.3351], ["H", 0.6667, 0.6667, 0.3351], ["H", 0.6667, 0.1667, 0.3351], ["H", 0.8333, 0.5, 0.3351], ["H", 0.0, 0.8333, 0.3351], ["H", 1.0, 0.3333, 0.3351], ["Ga", 0.9892, 0.499, 0.9987], ["Ga", 0.1612, 0.8384, 0.9984], ["Ga", 0.994, 0.9995, 0.0023], ["Ga", 0.1657, 0.3358, 0.9978], ["Ga", 0.3281, 0.6663, 0.9982], ["Ga", 0.3329, 0.1713, 0.9988], ["Ga", 0.4954, 0.5006, 0.0029], ["Ga", 0.674, 0.8377, 0.002], ["Ga", 0.5052, 0.9989, 0.9986], ["Ga", 0.6644, 0.3299, 0.0026], ["Ga", 0.8158, 0.6586, 0.9965], ["Ga", 0.8388, 0.1703, 0.0022], ["N", 0.1619, 0.6699, 0.0109], ["N", 0.3368, 0.0031, 0.0113], ["N", 0.1669, 0.1697, 0.0134], ["N", 0.3267, 0.5017, 0.013], ["N", 0.4982, 0.8304, 0.0121], ["N", 0.4968, 0.3307, 0.0147], ["N", 0.66, 0.6661, 0.0152], ["N", 0.8351, 0.0053, 0.0163], ["N", 0.6677, 0.1641, 0.0136], ["N", 0.8268, 0.5013, 0.0139], ["N", 0.9893, 0.8281, 0.0121], ["N", 0.0041, 0.3412, 0.0136], ["Ga", 0.1657, 0.667, 0.0531], ["Ga", 0.3342, 0.0009, 0.0532], ["Ga", 0.1675, 0.1682, 0.0541], ["Ga", 0.3315, 0.5001, 0.054], ["Ga", 0.4996, 0.8325, 0.0537], ["Ga", 0.4991, 0.3323, 0.0549], ["Ga", 0.6669, 0.6666, 0.0549], ["Ga", 0.8338, 0.0008, 0.0558], ["Ga", 0.6667, 0.1659, 0.0546], ["Ga", 0.833, 0.5014, 0.0542], ["Ga", 0.9975, 0.8314, 0.0535], ["Ga", 0.0017, 0.3352, 0.0541], ["N", 0.0, 0.5, 0.0678], ["N", 0.1667, 0.8333, 0.0678], ["N", 0.0, 0.0, 0.0678], ["N", 0.1667, 0.3333, 0.0678], ["N", 0.3333, 0.6667, 0.0678], ["N", 0.3333, 0.1667, 0.0678], ["N", 0.5, 0.5, 0.0678], ["N", 0.6667, 0.8333, 0.0678], ["N", 0.5, 0.0, 0.0678], ["N", 0.6667, 0.3333, 0.0678], ["N", 0.8333, 0.6667, 0.0678], ["N", 0.8333, 0.1667, 0.0678], ["Ga", 0.0, 0.5, 0.1087], ["Ga", 0.1667, 0.8333, 0.1087], ["Ga", 0.0, 0.0, 0.1087], ["Ga", 0.1667, 0.3333, 0.1087], ["Ga", 0.3333, 0.6667, 0.1087], ["Ga", 0.3333, 0.1667, 0.1087], ["Ga", 0.5, 0.5, 0.1087], ["Ga", 0.6667, 0.8333, 0.1087], ["Ga", 0.5, 0.0, 0.1087], ["Ga", 0.6667, 0.3333, 0.1087], ["Ga", 0.8333, 0.6667, 0.1087], ["Ga", 0.8333, 0.1667, 0.1087], ["N", 0.1667, 0.6667, 0.1221], ["N", 0.3333, 1.0, 0.1221], ["N", 0.1667, 0.1667, 0.1221], ["N", 0.3333, 0.5, 0.1221], ["N", 0.5, 0.8333, 0.1221], ["N", 0.5, 0.3333, 0.1221], ["N", 0.6667, 0.6667, 0.1221], ["N", 0.8333, 1.0, 0.1221], ["N", 0.6667, 0.1667, 0.1221], ["N", 0.8333, 0.5, 0.1221], ["N", 0.0, 0.8333, 0.1221], ["N", 1.0, 0.3333, 0.1221], ["Ga", 0.1667, 0.6667, 0.1631], ["Ga", 0.3333, 1.0, 0.1631], ["Ga", 0.1667, 0.1667, 0.1631], ["Ga", 0.3333, 0.5, 0.1631], ["Ga", 0.5, 0.8333, 0.1631], ["Ga", 0.5, 0.3333, 0.1631], ["Ga", 0.6667, 0.6667, 0.1631], ["Ga", 0.8333, 1.0, 0.1631], ["Ga", 0.6667, 0.1667, 0.1631], ["Ga", 0.8333, 0.5, 0.1631], ["Ga", 0.0, 0.8333, 0.1631], ["Ga", 1.0, 0.3333, 0.1631], ["N", 0.0, 0.5, 0.1765], ["N", 0.1667, 0.8333, 0.1765], ["N", 0.0, 0.0, 0.1765], ["N", 0.1667, 0.3333, 0.1765], ["N", 0.3333, 0.6667, 0.1765], ["N", 0.3333, 0.1667, 0.1765], ["N", 0.5, 0.5, 0.1765], ["N", 0.6667, 0.8333, 0.1765], ["N", 0.5, 0.0, 0.1765], ["N", 0.6667, 0.3333, 0.1765], ["N", 0.8333, 0.6667, 0.1765], ["N", 0.8333, 0.1667, 0.1765], ["Ga", 0.0, 0.5, 0.2175], ["Ga", 0.1667, 0.8333, 0.2175], ["Ga", 0.0, 0.0, 0.2175], ["Ga", 0.1667, 0.3333, 0.2175], ["Ga", 0.3333, 0.6667, 0.2175], ["Ga", 0.3333, 0.1667, 0.2175], ["Ga", 0.5, 0.5, 0.2175], ["Ga", 0.6667, 0.8333, 0.2175], ["Ga", 0.5, 0.0, 0.2175], ["Ga", 0.6667, 0.3333, 0.2175], ["Ga", 0.8333, 0.6667, 0.2175], ["Ga", 0.8333, 0.1667, 0.2175], ["N", 0.1667, 0.6667, 0.2309], ["N", 0.3333, 1.0, 0.2309], ["N", 0.1667, 0.1667, 0.2309], ["N", 0.3333, 0.5, 0.2309], ["N", 0.5, 0.8333, 0.2309], ["N", 0.5, 0.3333, 0.2309], ["N", 0.6667, 0.6667, 0.2309], ["N", 0.8333, 1.0, 0.2309], ["N", 0.6667, 0.1667, 0.2309], ["N", 0.8333, 0.5, 0.2309], ["N", 0.0, 0.8333, 0.2309], ["N", 1.0, 0.3333, 0.2309], ["H", 0.3333, 1.0, 0.2522], ["H", 0.1667, 0.1667, 0.2522], ["H", 0.3333, 0.5, 0.2522], ["H", 0.5, 0.8333, 0.2522], ["H", 0.6667, 0.6667, 0.2522], ["H", 0.6667, 0.1667, 0.2522], ["H", 0.8333, 0.5, 0.2522], ["H", 0.0, 0.8333, 0.2522], ["H", 1.0, 0.3333, 0.2522], ["N", 0.6287, 0.055, 0.8816], ["O", 0.2278, 0.8577, 0.6307], ["O", 0.07, 0.4876, 0.9187], ["O", 0.8724, 0.1733, 0.9649], ["Si", 0.1188, 0.9229, 0.8148], ["Al", 0.3381, 0.3478, 0.9401], ["Al", 0.3221, 0.148, 0.8514], ["Si", 0.5839, 0.471, 0.6434], ["O", 0.8568, 0.5447, 0.9142], ["O", 0.7022, 0.4038, 0.7314], ["O", 0.1965, 0.5603, 0.7125], ["Si", 0.4664, 0.0068, 0.8945], ["Si", 0.351, 0.03, 0.6396], ["O", 0.6606, 0.8645, 0.6305], ["O", 0.2973, 0.1672, 0.9577], ["O", 0.1762, 0.7967, 0.6864], ["Si", 0.569, 0.5694, 0.7924], ["Al", 0.7959, 0.0817, 0.8017], ["O", 0.0328, 0.0469, 0.9633], ["O", 0.9332, 0.4766, 0.9627], ["O", 0.156, 0.8871, 0.9616], ["O", 0.6314, 0.9573, 0.7829], ["O", 0.206, 0.8551, 0.8266], ["N", 0.8393, 0.8052, 0.9157], ["O", 0.3866, 0.2962, 0.8721], ["Si", 0.9899, 0.5189, 0.7926], ["O", 0.4925, 0.0406, 0.6275], ["O", 0.4889, 0.1176, 0.9189], ["O", 0.6971, 0.6041, 0.8153], ["O", 0.4867, 0.8912, 0.8328], ["Al", 0.628, 0.1685, 0.9414], ["O", 0.6059, 0.3293, 0.7839], ["N", 0.4077, 0.1411, 0.8193], ["O", 0.498, 0.6593, 0.8028], ["O", 0.9637, 0.1692, 0.8279], ["O", 0.8034, 0.4532, 0.6807], ["O", 0.3159, 0.4743, 0.676], ["O", 0.3078, 0.13, 0.6236], ["O", 0.8117, 0.6659, 0.7116], ["Si", 0.7312, 0.7577, 0.9439], ["O", 0.9895, 0.6598, 0.6432], ["O", 0.0269, 0.3493, 0.7411], ["Al", 0.769, 0.7843, 0.6412], ["N", 0.6313, 0.6099, 0.7603], ["N", 0.8642, 0.8278, 0.6101], ["O", 0.8429, 0.1185, 0.7192], ["O", 0.8651, 0.6608, 0.8594], ["Si", 0.8218, 0.5186, 0.7114], ["O", 0.934, 0.9793, 0.873], ["O", 0.3449, 0.1841, 0.7665], ["N", 0.7332, 0.6198, 0.9602], ["O", 0.3671, 0.0194, 0.869], ["O", 0.0392, 0.3678, 0.6723], ["Si", 0.4255, 0.4426, 0.6929], ["O", 0.1186, 0.0114, 0.9152], ["O", 0.788, 0.2867, 0.9217], ["O", 0.5614, 0.9355, 0.7287], ["Al", 0.2159, 0.5077, 0.9353], ["O", 0.6718, 0.9972, 0.6793], ["O", 0.1449, 0.0594, 0.8355], ["O", 0.3524, 0.3248, 0.7154], ["O", 0.9474, 0.6243, 0.8078], ["O", 0.3256, 0.6677, 0.9579], ["Si", 0.0771, 0.5116, 0.7374], ["O", 0.0219, 0.4342, 0.8163], ["Si", 0.7069, 0.3303, 0.7606], ["O", 0.4952, 0.3847, 0.6698], ["Si", 0.8531, 0.6711, 0.8264], ["Al", 0.7406, 0.2456, 0.8833], ["Al", 0.5654, 0.8283, 0.8093], ["O", 0.133, 0.3441, 0.624], ["Al", 0.4694, 0.8224, 0.9397], ["O", 0.5515, 0.9918, 0.96], ["N", 0.1609, 0.3296, 0.9552], ["O", 0.4032, 0.9508, 0.7685], ["Al", 0.9537, 0.0111, 0.8385], ["Si", 0.9548, 0.9706, 0.9052], ["O", 0.4879, 0.4941, 0.6217], ["Si", 0.2056, 0.9525, 0.6947], ["Si", 0.9177, 0.4558, 0.929], ["O", 0.7565, 0.8724, 0.9676], ["N", 0.8549, 0.1472, 0.6326], ["O", 0.6141, 0.5499, 0.8905], ["Si", 0.7039, 0.971, 0.7123], ["O", 0.4907, 0.354, 0.9222], ["O", 0.7676, 0.2085, 0.8168], ["O", 0.4598, 0.4423, 0.9665], ["Si", 0.7582, 0.9995, 0.6522], ["Al", 0.3849, 0.9711, 0.8322], ["O", 0.5738, 0.7352, 0.9313], ["O", 0.3479, 0.4931, 0.9161], ["Si", 0.9644, 0.1815, 0.7433], ["Al", 0.2539, 0.189, 0.736], ["Si", 0.6636, 0.6724, 0.7293], ["O", 0.7148, 0.6199, 0.6528], ["O", 0.9729, 0.5582, 0.7233], ["Al", 0.6094, 0.4415, 0.9506], ["O", 0.8612, 0.4124, 0.773], ["Al", 0.6186, 0.9162, 0.86], ["Al", 0.2813, 0.9985, 0.7631], ["O", 0.8971, 0.3166, 0.8653], ["O", 0.2073, 0.6236, 0.6567], ["Si", 0.9164, 0.2904, 0.8332], ["O", 0.6454, 0.3332, 0.8785], ["O", 0.9336, 0.4147, 0.626], ["N", 0.7438, 0.8456, 0.7192], ["O", 0.443, 0.4061, 0.8004], ["Si", 0.4485, 0.2644, 0.7948], ["O", 0.9021, 0.1196, 0.7732], ["O", 0.0838, 0.1441, 0.7361], ["O", 0.4006, 0.8532, 0.9099], ["Si", 0.1584, 0.0192, 0.9479], ["Al", 0.8847, 0.8553, 0.6989], ["Si", 0.9928, 0.3115, 0.6404], ["O", 0.8457, 0.9204, 0.6655], ["Al", 0.8119, 0.6474, 0.8937], ["Si", 0.1453, 0.7292, 0.6554], ["O", 0.3314, 0.0467, 0.6726], ["Si", 0.0001, 0.1739, 0.9492], ["O", 0.9514, 0.1077, 0.9186], ["O", 0.6574, 0.1694, 0.7536], ["O", 0.0583, 0.9425, 0.6909], ["Si", 0.5336, 0.373, 0.8884], ["Si", 0.5596, 0.0043, 0.7583], ["O", 0.1294, 0.9348, 0.7815], ["O", 0.7366, 0.9332, 0.8287], ["Al", 0.8473, 0.4906, 0.6468], ["O", 0.1154, 0.5867, 0.7685], ["O", 0.5442, 0.5892, 0.7051], ["O", 0.944, 0.8486, 0.8208], ["O", 0.257, 0.0198, 0.7261], ["O", 0.6781, 0.4059, 0.6275], ["O", 0.5517, 0.751, 0.8731], ["Al", 0.5091, 0.6315, 0.8987], ["O", 0.6286, 0.3, 0.9642], ["Si", 0.1916, 0.5067, 0.6807]]}, "definitions": "The barrier for holes is the channel's valence edge less the insulator's, and that for electrons is the insulator's conduction edge less the channel's. By our own rule, the glass's valence edge passes over one filled level for every 20 anions, which in oxides usually puts it 0.2 to 0.7 eV under the highest, and with nitrogen can put it further. Its conduction edge passes over up to as many empty levels that are spread over fewer than ten atoms.", "run_times": ["r²SCAN and HSE06 on the channel's crystal (4 atoms): 11 s on 16 vCPUs (Intel Xeon).", "melt, quench and vibrations of the glass with PET-MAD, 6 runs (122 atoms): 3,260 to 3,949 s each on 4 vCPUs (AMD EPYC).", "r²SCAN relaxation of the glass in the DFT code, 6 runs (122 atoms): 110 to 464 s each on 16 vCPUs (AMD EPYC, Intel Xeon).", "levels of the glass in the DFT code, once with HSE06 and twice with dielectric-dependent PBE0, 6 runs (122 atoms): 209 to 330 s each on 16 vCPUs (AMD EPYC, Intel Xeon).", "melt and quench of the insulator on the channel with PET-MAD, 10 runs (304 atoms): 671 to 2,157 s each on 16 vCPUs (AMD EPYC, Intel Xeon).", "r²SCAN relaxation of the stack in the DFT code, 10 runs (394 atoms): 447 to 1,573 s each on 16 vCPUs (AMD EPYC, Intel Xeon)."]}